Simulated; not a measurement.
{"formula": "Rb2NbI2Cl4", "space_group": "Fmmm", "property": "orbital make-up of the electronic states", "method": {"name": "r²SCAN+rVV10, with Löwdin's projections of the states", "program": "our DFT code", "known_error": "In our tests on 61 crystals, our DFT code and VASP agreed within 0.05 eV on a centre and 1 point on a share nine times in ten, but another choice of orbitals often changes a share by 10 to 60% of itself, and typically moves a centre by 0.1 eV, or by 0.3 for an early metal's d and 0.7 for a metal's p."}, "notes": ["Our DFT code projects the states on free atoms' orbitals, made orthogonal by Löwdin's method, and our own script averages over energy, so counts and shares are approximate.", "A shell's centre is the mean energy of the middle 80% of its filled states, over all its element's atoms, and its marks are the means around their 10% and 90% points. Its count includes its share of the bonds, so a formally empty shell has one too.", "Energies are from the valence-band top, and states are counted down to −17 eV. A shell may have gaps between its marks, so its centre is a mean and needn't be a level. Weight in a distant band can pull a mark far out, and the centre too.", "The shares of the highest filled and the lowest empty state are means over any states that are degenerate with them. Those within 0.3 eV can differ, since a flatter band nearby can outweigh that state.", "The rest of the states lies in shells that aren't named, such as most elements' outer s, or in no orbital, as between the atoms. Most metals' empty p shells aren't projected on, so their neighbours' counts and shares take in part of that weight.", "These states are calculated without spin–orbit coupling, which would split I 5p and Rb 4p.", "The remaining notes are on the crystal's structure and ground state.", "Without a U, the gap in r²SCAN+rVV10 of a compound with moments on an open d shell can be several times too narrow.", "r²SCAN+rVV10 can choose the wrong magnetic order, or give one to a crystal that really has none."], "structure": {"cell": {"a": 10.074, "b": 10.865, "c": 10.748}, "sites": [["Rb", "8f", 0.25, 0.25, 0.25], ["Nb", "4a", 0, 0, 0], ["I", "8i", 0, 0, 0.2632], ["Cl", "8g", 0.2354, 0, 0], ["Cl", "8h", 0, 0.2255, 0]], "relaxed_in": "r²SCAN+rVV10", "starting_structure": "a calculated one, made by putting other elements into a structure from the Materials Project or the Crystallography Open Database and relaxing it with the learned potential PET-OMat"}, "values": {"filled_shells": {"Rb 4p": {"electrons_per_atom": 6.0, "centre_eV": -10.92, "lower_mark_eV": -11.0, "upper_mark_eV": -10.9}, "Nb 4d": {"electrons_per_atom": 3.6, "centre_eV": null, "lower_mark_eV": null, "upper_mark_eV": 0.0}, "I 5p": {"electrons_per_atom": 5.4, "centre_eV": -2.25, "lower_mark_eV": -4.0, "upper_mark_eV": -1.6}, "Cl 3p": {"electrons_per_atom": 5.5, "centre_eV": -3.74, "lower_mark_eV": -5.0, "upper_mark_eV": -2.3}}, "shares_within_0.3_eV_of_the_valence_band_top_percent": {"Nb 4d": 67, "Cl 3p": 15, "I 5p": 14, "the rest": 4}, "shares_within_0.3_eV_of_the_conduction_band_bottom_percent": {"Nb 4d": 73, "Cl 3p": 15, "I 5p": 7, "the rest": 4}, "shares_of_the_highest_filled_state_percent": {"Nb 4d": 65, "Cl 3p": 16, "I 5p": 15, "the rest": 3}, "shares_of_the_lowest_empty_state_percent": {"Nb 4d": 77, "Cl 3p": 15, "I 5p": 3, "the rest": 5}}, "ground_state": {"method": "r²SCAN+rVV10", "program": "our DFT code", "energy_above_hull_meV_per_atom": 17, "magnetic_order": "antiferromagnetic"}, "notes_on_the_results": {"notes": ["Part of Nb 4d lies far down, among the s bands, which pull its lower mark down to −10.0 eV, and can pull its centre too, which comes out at −3.80 eV, so neither is given as a value.", "The highest energy at which Rb 4p holds most of the states is −10.78 eV, and the next band begins 5.10 eV above that."]}, "run_times": {"this_property": ["Our DFT code, r²SCAN+rVV10 single point with density of states (18 atoms, 48 k-points, 320-point k-mesh for the density of states, spin-polarised): 98 s on 16 vCPUs (Intel Xeon)."]}}